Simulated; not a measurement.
{"formula": "LiTbCu2P2", "space_group": "P-3m1", "property": "orbital make-up of the electronic states", "method": {"name": "r²SCAN, with Löwdin's projections of the states", "program": "our DFT code", "known_error": "In our tests on 61 crystals, our DFT code and VASP agreed within 0.05 eV on a centre and 1 point on a share nine times in ten, but another choice of orbitals often changes a share by 10 to 60% of itself, and typically moves a centre by 0.1 eV, or by 0.3 for an early metal's d and 0.7 for a metal's p."}, "notes": ["Our DFT code projects the states on free atoms' orbitals, made orthogonal by Löwdin's method, and our own script averages over energy, so counts and shares are approximate.", "A shell's centre is the mean energy of the middle 80% of its filled states, over all its element's atoms, and its marks are the means around their 10% and 90% points. Its count includes its share of the bonds, so a formally empty shell has one too.", "Energies are from the Fermi level, and states are counted down to −12 eV, or −17 for Tb 5d and P 3p. A shell may have gaps between its marks, so its centre is a mean and needn't be a level. Weight in a distant band can pull a mark far out, and the centre too.", "Densities of states are of both spins, and are converged to about 5%, except beside narrow peaks and in dips. Those at the Fermi level are averaged over about 0.1 eV, so beside a steep edge they take in its tail.", "The rest of the states lies in shells that aren't named, such as most elements' outer s, or in no orbital, as between the atoms. Most metals' empty p shells aren't projected on, so their neighbours' counts and shares take in part of that weight.", "The d shell of Tb is wide enough to take in part of the neighbours' states, so its weight in the filled states and at the Fermi level can be too high.", "The remaining notes are on the crystal's structure and ground state.", "Tb is calculated as trivalent, with its 4f electrons held in the core, so their moment and levels are left out. Its PAW file is pslibrary's, regenerated with an added f projector that was set by agreement with VASP."], "values": {"filled_shells": {"Tb 5d": {"electrons_per_atom": 2.3, "centre_eV": null, "lower_mark_eV": null, "upper_mark_eV": -1.2}, "Cu 3d": {"electrons_per_atom": 9.7, "centre_eV": -3.73, "lower_mark_eV": -5.0, "upper_mark_eV": -2.3}, "P 3p": {"electrons_per_atom": 4.2, "centre_eV": -4.02, "lower_mark_eV": -6.2, "upper_mark_eV": -1.3}}, "states_at_the_fermi_level_per_eV_per_atom": 0.056, "mean_states_per_eV_per_atom_in_ranges_from_the_fermi_level": {"−1.5 to 0 eV": 0.25, "−0.3 to 0 eV": 0.055, "0 to 0.3 eV": 0.06, "0 to 1.5 eV": 0.2}, "shares_at_the_fermi_level_percent": {"P 3p": 37, "Tb 5d": 36, "Cu 3d": 16, "the rest": 11}, "states_at_the_fermi_level_per_eV_per_atom_of_its_element": {"Tb 5d": 0.12, "Cu 3d": 0.027, "P 3p": 0.061}}, "structure": {"cell": {"a": 3.966, "c": 6.604}, "sites": [["Li", "1a", 0, 0, 0], ["Tb", "1b", 0, 0, 0.5], ["Cu", "2d", "1/3", "2/3", 0.1696], ["P", "2d", "1/3", "2/3", 0.7641]], "relaxed_in": "r²SCAN", "starting_structure": "a calculated one from the Materials Project"}, "ground_state": {"method": "r²SCAN", "program": "our DFT code", "energy_above_hull_meV_per_atom": 0, "magnetic_order_without_4f_moments": "none"}, "notes_on_the_results": {"notes": ["Part of Tb 5d lies far down, among the s bands, which pull its lower mark down to −9.7 eV, and can pull its centre too, which comes out at −3.76 eV, so neither is given as a value.", "Within 1.5 eV of the Fermi level the density of states, per eV and atom and averaged over about 0.1 eV, is highest (0.55) at the lower end of that range. Within 1.5 eV of the Fermi level it is lowest (0.051) at −0.05 eV."]}, "run_times": {"this_property": ["Our DFT code, r²SCAN single point with density of states (6 atoms, 600 k-points, 3,610-point k-mesh for the density of states): 11 s on 16 vCPUs (AMD EPYC)."]}}